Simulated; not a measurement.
{"step": "Si• + H₂O → Si–OH + H", "site": "a dangling bond on Si, backed by three O", "place": "3.6 Å into the amorphous SiO₂ from interface 2, strained Si₀.₇₅Ge₀.₂₅(001) under SiO₂", "stack": "SiO₂ on strained Si₀.₇₅Ge₀.₂₅(001)", "series": ["a molecule that passivates one dangling bond and frees an H atom (at H113, a dangling bond on Si, backed by three O) in a stack of SiO₂ on strained Si₀.₇₅Ge₀.₂₅(001), by the molecule", "the step X• + H₂O → X–OH + H (X is the site's own atom), at the dangling bonds in a stack of SiO₂ on strained Si₀.₇₅Ge₀.₂₅(001)", "X• + H₂O → X–OH + H (X is the site's own atom), at the dangling bond that H113 leaves in a stack of SiO₂ on Si(001) (model 3), and in stacks of the same bonding, by the channel's share of Ge"], "model": "The clean cell has 208 atoms and is 10.9 × 10.9 Å in the plane. It repeats 18 Å of Si₀.₇₅Ge₀.₂₅ and 12 Å of amorphous SiO₂, with no vacuum. In the plane the Si₀.₇₅Ge₀.₂₅ has r²SCAN's lattice constant of Si (a = 5.444 Å). The alloy is ordered, but its atoms that bond to the film's anions are all Si, and so are those that bear H. Its band edges are those of a 16-atom cell of another order, which in r²SCAN lay within 0.06 eV (about 10% of the gap) of the mean of six random 64-atom ones. The film is one small, fully bonded network of about 2.2 g/cm³, which stands in for the glass. The channel's atoms with one, two and three bonds to O number 2, 5 and 2 at interface 1, and 2, 5 and 0 at interface 2. The cell has the bonds of a model of SiO₂ on Si(001). That is one of 48 networks that were annealed by switching bonds under a model of springs, with six H atoms on chosen sorts of site. The learned potential PET-MAD relaxed the lowest, and r²SCAN chose among eight for a low energy, a clean gap, a small field in the channel and a usual density. The cell was aged until 47 anneals and pushes with PET-MAD proposed nothing that r²SCAN put 0.01 eV lower. r²SCAN then relaxed its atoms and its period. A real interface has many local structures, and this is only one. The disorder of so small a cell leaves a built-in field of about 0.5 V/nm in the film, in HSE06, which shifts its levels with depth. The alloy's order has two planes of pure Si and two of half Ge in turn, which a trend with depth will follow. The three planes beside interface 2 have no Ge.", "method": "Plane-wave PAW DFT in our DFT code, with waves that fade out about a cutoff of 510 eV and end at 561, the one k-point (¼, ¼, ¼) and 0.01 eV of Gaussian smearing. A model of springs sketched routes for this step, with its possible partners and the sides from which they meet. PET-MAD and another learned potential followed those, and proposed 6 routes. The meta-GGA r²SCAN took a single point at each one's top, and relaxed the ends of each, with all atoms free in a fixed lattice. It ran a climbing-image nudged elastic band of five inner images on 5 of them, and the one with about the lowest top is given, with a preference for the named bonds and for low ends. The screened hybrid HSE06 then relaxed that route's ends and band again. The values in the double range-separated hybrid HISS and the long-range corrected hybrid LC-ωPBE are single points on HSE06's structures. The values in r²SCAN+rVV10 and the GGA RPBE are single points on r²SCAN's structures. The periodic images of each stage's fitted dipole are removed by this study's own model of layered dielectrics. Every functional's start, top and end were solved with a search for lower electronic states. This is one step at one site of one model, and another mechanism can be lower. The energies have no vibrations, tunnelling or temperature.", "known_errors": "Against 10 measured activation energies of H₂'s reaction with dangling bonds and of the H's loss, with zero-point terms, HSE06 was 0.35 eV off on average (16% of their size). That missed our marks, but beat predicting no change between like cases. The others' mean misses were: HISS 0.36 eV (17%), r²SCAN 0.39 eV (18%). At the Si and Ge of a channel, its barriers counted from H₂ in the gas were on average 0.33 eV too low (21%), and its energies to free an H atom 0.48 eV too high (18%). Some of the measured barriers count from H₂ dissolved in the oxide, which could move that first error by 0.1 eV (6%) either way. Those are all in Si, SiGe, SiC or SiO₂, and no other material's, passivant's or step's energy was checked. In 162 cases drawn at random, a wider search from another seed found a top over 0.1 eV lower in r²SCAN for 11, by up to 1.05 eV (65% of its barrier). In 124 cases, VASP's r²SCAN barrier on the same structures differed by 0.01 eV on average (0.9%). A site alone was relaxed once from the clean stack's structure, with no search for lower forms. ", "notes": ["In HSE06 and r²SCAN the step between the relaxed ends differs from its name, as Si112–O209 is bonded at both ends.", "In HSE06 and r²SCAN the H that is given off ends bonded to Si1, and not as a free atom.", "In r²SCAN the path passes a well of at least 0.21 eV, so it is more than one step, and only one of its tops was climbed.", "In HSE06, HISS, r²SCAN, r²SCAN+rVV10 and RPBE the start has an electron in the stack's own bands, or on atoms further from the site. Its energy then may depend on this thin cell, so no barrier or reaction energy uses it.", "In LC-ωPBE the start has spin or a change of bonds elsewhere in the stack. Its energy then depends on this thin cell, so no barrier or reaction energy uses it."], "conventions": "The reaction energy is the end's less the start's. Each is this route's own local minimum, with the reactants or the products side by side, and their lowest form can lie well under it. Atoms keep their numbers in the clean stack, but for added ones and the site's own H, which follow those, and z runs across the layers. Each near atom is given in one periodic image, so a bond may cross the cell's edge. An IAO charge is an atom's charge in our DFT code's intrinsic atomic orbitals.", "bonds_in_HSE06": {"broken": ["Si1–Si9", "O209–H211"], "formed": ["Si1–H211"]}, "reverse_barrier_eV": {"HSE06": 1.97, "HISS": 2.18, "LC-ωPBE": 2.23, "r²SCAN": 1.94, "r²SCAN+rVV10": 1.91, "RPBE": 1.71}, "eV over the neutral dangling bond alone and H₂O in the gas": {"top": {"HSE06": 0.4, "HISS": 0.46, "LC-ωPBE": 0.64, "r²SCAN": 0.08, "r²SCAN+rVV10": -0.12, "RPBE": 0.57}, "end": {"HSE06": -1.58, "HISS": -1.71, "LC-ωPBE": -1.58, "r²SCAN": -1.86, "r²SCAN+rVV10": -2.03, "RPBE": -1.14}}, "paths": {"HSE06": {"distance_along_it_angstrom": [0.0, 1.39, 3.67, 5.31, 6.97, 9.77, 11.41], "uncorrected_energy_eV": [0.0, 0.09, 1.18, 0.33, 0.52, 0.43, -0.79], "lengths_angstrom": {"Si1–Si9": [2.32, 2.32, 2.33, 2.33, 2.33, 2.34, 3.21], "Si1–H211": [4.53, 4.41, 5.8, 6.36, 5.74, 3.17, 1.48], "Si112–O209": [1.78, 1.78, 1.7, 1.61, 1.62, 1.62, 1.61], "O209–H211": [0.99, 1.01, 1.26, 2.48, 2.28, 2.73, 3.33]}}, "r²SCAN": {"distance_along_it_angstrom": [0.0, 1.98, 3.88, 5.53, 8.01, 9.83, 11.26], "uncorrected_energy_eV": [0.0, 0.12, 1.01, 0.3, 0.51, 0.3, -0.93], "lengths_angstrom": {"Si1–Si9": [2.32, 2.32, 2.33, 2.33, 2.34, 2.34, 3.2], "Si1–H211": [4.48, 4.45, 5.75, 6.39, 4.69, 2.97, 1.48], "Si112–O209": [1.78, 1.8, 1.7, 1.62, 1.62, 1.62, 1.61], "O209–H211": [0.99, 1.0, 1.26, 2.47, 2.33, 2.77, 3.28]}}}, "hydrogen's_vibrations_in_r²SCAN": {"moving_atoms_with_all_others_held": ["H211"], "harmonic_modes_per_cm": {"start": [699, 1248, 3146], "top": ["1455i", 264, 637], "end": [797, 869, 2182]}, "zero_point_energy_to_add_eV": {"barrier": {"H": -0.26, "D": -0.184}, "reverse_barrier": {"H": -0.183, "D": -0.129}, "reaction_energy": {"H": -0.077, "D": -0.055}}}, "rates": {"about": "Estimates as (kT/h) exp(−barrier/kT), with any zero-point term above, and with no entropy or tunnelling. They are for atoms that already lie as at that end, so the supply of a reactant isn't in them. A barrier under 0.15 eV has none, nor has a path with no top between its ends, or an end that is held or that lies over a dip. The isotope ratio is from the harmonic partition functions of the modes above. An error of 0.1 eV is a factor of 18 at 125 °C, and of 6 at 400 °C.", "reverse at 125 °C": {"log10_per_second": {"HSE06": -9.7, "HISS": -12.4, "LC-ωPBE": -13.0, "r²SCAN": -9.3, "r²SCAN+rVV10": -8.9, "RPBE": -6.4}, "spread_in_decades": 6.6, "rate_over_that_with_D_for_every_moving_H": 4.0}, "reverse at 400 °C": {"log10_per_second": {"HSE06": -0.2, "HISS": -1.8, "LC-ωPBE": -2.2, "r²SCAN": 0.0, "r²SCAN+rVV10": 0.2, "RPBE": 1.7}, "spread_in_decades": 3.9, "rate_over_that_with_D_for_every_moving_H": 2.2}}, "electrons_in_HSE06": {"gap of Si₀.₇₅Ge₀.₂₅, eV": 0.91, "start": {"iao_charges": {"O209": -0.66, "H210": 0.44, "H211": 0.45, "Si112": 1.87}, "hirshfeld_spins": {"Si8": 0.04, "Si7": 0.03, "Si24": 0.02, "Si23": 0.02}}, "top": {"iao_charges": {"O209": -0.75, "H210": 0.43, "H211": 0.09, "Si112": 1.85}, "hirshfeld_spins": {"H211": 0.35, "O209": 0.14}, "localised orbitals over the valence edge of Si₀.₇₅Ge₀.₂₅": [{"eV": 1.21, "spin": "up", "filling": 1.0, "largest_shares": {"H211": 0.43, "O209": 0.11}}]}, "end": {"iao_charges": {"O209": -0.85, "H210": 0.41, "H211": -0.16, "Si112": 1.85}, "hirshfeld_spins": {"Si9": 0.46}}}, "ends_in_HSE06": {"start": [{"atom": "O209", "bonds_angstrom": {"H210": 0.987, "H211": 0.987, "Si112": 1.777}, "bond_angles_degrees": [110.9, 111.8, 123.6]}, {"atom": "H210", "bonds_angstrom": {"O209": 0.987}}, {"atom": "H211", "bonds_angstrom": {"O209": 0.987}}, {"atom": "Si112", "bonds_angstrom": {"O199": 1.572, "O195": 1.582, "O151": 1.603, "O209": 1.777}, "bond_angles_degrees": [99.9, 102.6, 105.4, 110.3, 115.4, 120.4]}], "end": [{"atom": "O209", "bonds_angstrom": {"H210": 0.96, "Si112": 1.612}, "bond_angles_degrees": [120.5]}, {"atom": "H210", "bonds_angstrom": {"O209": 0.96}}, {"atom": "H211", "bonds_angstrom": {"Si1": 1.482}}, {"atom": "Si112", "bonds_angstrom": {"O195": 1.608, "O209": 1.612, "O199": 1.622, "O151": 1.637}, "bond_angles_degrees": [105.5, 108.2, 110.0, 110.3, 111.2, 111.4]}]}, "near_atoms_in_HSE06_angstrom": {"start": {"H211": [-0.8, 0.52, 1.0], "O209": [-0.79, -0.36, 0.56], "H210": [0.13, -0.68, 0.4], "Si112": [-1.86, -1.71, 1.01], "O143": [1.36, -2.08, 0.34], "O202": [1.41, 1.23, 2.21], "O151": [-0.78, -2.75, 1.55], "O178": [-0.78, 2.35, 1.71], "Si140": [2.91, -1.47, 0.46], "O163": [3.19, -0.22, -0.54], "Si130": [0.59, -3.42, 0.95], "O170": [3.01, -0.88, 1.96], "O199": [-2.87, -1.02, 2.0], "Si120": [2.21, 0.05, 3.03], "O195": [-2.49, -2.22, -0.35], "Si133": [0.65, 2.63, 2.49], "O161": [1.14, -0.87, 3.8], "Si142": [-1.91, 3.38, 1.12], "O162": [-3.17, 2.49, 0.65], "O148": [-1.22, 4.11, -0.14], "O164": [0.15, -4.45, -0.21], "Si121": [-3.31, -2.9, -1.58], "Si129": [-3.86, -0.25, 3.09], "H111": [-1.58, 2.28, 4.3], "O187": [0.45, 2.95, 4.04], "O154": [-2.96, 0.24, 4.31], "Si4": [0.5, -1.58, 5.16], "Si1": [-2.13, 1.31, 5.26], "Si10": [-0.61, 0.03, 6.49], "Si9": [-3.4, 2.61, 6.7]}, "top, those over 0.1 Å from the start": {"H211": [0.0, 0.0, 0.0], "O209": [-1.2, -0.37, 0.07], "H210": [-1.73, 0.17, -0.53], "Si112": [-1.92, -1.67, 0.89], "O143": [1.51, -2.25, 0.19], "O202": [1.4, 1.32, 2.28], "O151": [-0.71, -2.56, 1.46], "O178": [-0.86, 2.49, 1.87], "O195": [-2.73, -2.51, -0.2], "O164": [0.07, -4.48, -0.17], "Si121": [-3.36, -3.03, -1.59]}, "end, those over 0.1 Å from the start": {"H211": [-0.83, 0.62, 3.5], "O209": [-1.11, -0.29, 0.31], "H210": [-0.94, 0.47, 0.86], "Si112": [-1.83, -1.6, 0.92], "O143": [1.48, -2.26, 0.22], "O151": [-0.74, -2.65, 1.53], "O178": [-0.84, 2.45, 1.74], "O199": [-2.92, -1.16, 2.05], "O195": [-2.56, -2.38, -0.28], "O161": [1.23, -0.91, 3.87], "O148": [-1.28, 4.08, -0.23], "Si129": [-3.89, -0.33, 3.03], "H111": [-1.98, 2.44, 4.6], "O187": [0.33, 2.97, 4.09], "O154": [-3.1, 0.19, 4.34], "Si1": [-1.7, 0.99, 4.64]}}, "other_routes_in_r²SCAN": ["Its top lies 0.12 eV over the given one's, and in it Si112–O209 doesn't change as named.", "Its top lies 0.02 eV under the given one's, and in it Si112–O209 doesn't change as named.", "Its top lies 0.11 eV under the given one's, and in it Si112–O209 doesn't change as named.", "Its top lies 0.11 eV under the given one's, and in it Si112–O209 doesn't change as named."], "run_times": ["r²SCAN relaxation in our DFT code (208 atoms): 37 s on 16 vCPUs (AMD EPYC).", "r²SCAN single point with a search for lower states in our DFT code, 5 runs (207 to 210 atoms): 97 to 535 s each on 16 vCPUs (AMD EPYC, AMD EPYC 9755, Intel Xeon).", "sketches of the reaction's routes from a model of springs: 3 s on 2 vCPUs (AMD EPYC).", "searches for saddles and their ends with a learned potential, and not DFT (210 atoms): 378 s on one shared H100.", "r²SCAN single point in our DFT code, 6 runs (210 atoms): 82 to 136 s each on 16 vCPUs (AMD EPYC, AMD EPYC 9755, AMD EPYC 9R45, Intel Xeon 6975P-C).", "r²SCAN relaxation of a reaction's end in our DFT code, 13 runs (207 to 210 atoms): 80 to 621 s each on 16 vCPUs (AMD EPYC, AMD EPYC 9755, Intel Xeon, Intel Xeon 6975P-C, Intel Xeon Platinum 8488C).", "search of the reaction's routes with the learned potential PET-MAD (210 atoms): 1,272 s on 16 vCPUs (AMD EPYC).", "r²SCAN elastic band in our DFT code, 5 runs (210 atoms): 5,392 to 8,449 s each on 16 vCPUs (AMD EPYC 9755, Intel Xeon, Intel Xeon 6975P-C).", "HSE06 relaxation in our DFT code (208 atoms): 221 s on 16 vCPUs (AMD EPYC).", "HSE06 single point with a search for lower states in our DFT code, 3 runs (208 to 210 atoms): 33 to 75 s each on one H100.", "HSE06 relaxation of a reaction's end in our DFT code, 2 runs (210 atoms): 542 to 661 s each on 16 vCPUs (Intel Xeon).", "HSE06 elastic band in our DFT code (210 atoms): 9,795 s on 32 vCPUs (AMD EPYC).", "HSE06 single point with a search for lower states in our DFT code (210 atoms): 1,109 s on 32 vCPUs (Intel Xeon).", "HSE06 relaxation of a reaction's end in our DFT code (207 atoms): 14 s on one H200.", "HSE06 single point with a search for lower states in our DFT code (207 atoms): 27 s on one H200.", "HISS single point with a search for lower states in our DFT code, 3 runs (210 atoms): 43 to 109 s each on one H100.", "HISS single point with a search for lower states in our DFT code, 2 runs (207 to 208 atoms): 58 to 65 s each on one H200.", "RPBE single point with a search for lower states in our DFT code, 5 runs (207 to 210 atoms): 51 to 1,107 s each on 16 vCPUs (AMD EPYC, Intel Xeon).", "r²SCAN+rVV10 single point with a search for lower states in our DFT code, 5 runs (207 to 210 atoms): 75 to 1,083 s each on 16 vCPUs (AMD EPYC, Intel Xeon).", "LC-ωPBE single point with a search for lower states in our DFT code, 2 runs (210 atoms): 79 to 89 s each on one H100.", "LC-ωPBE single point with a search for lower states in our DFT code, 2 runs (207 to 208 atoms): 53 to 63 s each on one H200.", "LC-ωPBE single point with a search for lower states in our DFT code (210 atoms): 1,460 s on 32 vCPUs (AMD EPYC).", "r²SCAN displacements of hydrogen in our DFT code, 3 runs (210 atoms): 466 to 675 s each on 16 vCPUs (AMD EPYC, Intel Xeon)."]}